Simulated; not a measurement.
{"formula": "Mg5Zr", "space_group": "C2/m", "property": "plasma frequency and Fermi velocity", "method": {"name": "r²SCAN", "program": "The DFT code and BoltzTraP2 26.3.1", "known_error": "In our tests on 28 metals, its plasma frequencies missed the measured ones by 13% in the median and were mostly too high, most of all in the magnets Fe and FeSn, at 1.7 and 2.6 times the measured."}, "notes": ["BoltzTraP2 interpolated the bands from 3172 irreducible k-points. The sums over the Fermi surface are at 300 K, without spin–orbit coupling. The plasma frequency is Drude's, unscreened. All electrons are taken to have one mean free path λ, which isn't calculated. Correlations that make electrons heavier are left out."], "caution": "The crystal's structure or ground state is in some doubt; see the notes after the results.", "values": {"plasma_frequency_eV": 4.2, "rms_fermi_velocity_1e5_m_per_s": 5.75, "resistivity_times_mean_free_path_1e-16_ohm_m2": 17.2, "lowest_plasma_frequency_eV": 3.44, "highest_plasma_frequency_eV": 4.86, "resistivity_times_mean_free_path_along_best_axis_1e-16_ohm_m2": 11.8, "resistivity_times_mean_free_path_along_worst_axis_1e-16_ohm_m2": 28.0}, "structure": {"cell": {"a": 13.819, "b": 3.109, "c": 6.418, "beta": 102.88}, "sites": [["Mg", "2a", 0, 0, 0], ["Mg", "4i", 0.3329, 0, 0.1691], ["Mg", "4i", 0.3338, 0, 0.6649], ["Zr", "2c", 0, 0, 0.5]], "relaxed_in": "r²SCAN", "starting_structure": "a calculated one from the Alexandria database"}, "ground_state": {"method": "r²SCAN", "program": "dft", "energy_above_hull_meV_per_atom": 42, "magnetic_order": "none"}, "notes_on_the_results": {"notes": ["The plasma frequency is 4.86 eV along b, 4.17 at 15° from c and 3.44 at 15° from the normal to the bc plane, with a root mean square of 4.20. On their own k-mesh, these sums have 0.46 states per eV and atom at the Fermi level.", "The resistivity times λ is 11.8 × 10⁻¹⁶ Ω m² along b, 18.3 at 22° from c and 28.0 at 8° from [101], with a harmonic mean of 17.2.", "The remaining notes are on the crystal's structure and ground state.", "Another structure of this formula, one from Alexandria in space group P4/mmm, lies 24 meV per atom below the crystal."]}, "run_times": {"this_property": ["r²SCAN single point with band energies, 7 runs (6 atoms, 405 k-points): from 6 s (bands at 320 k-points) to 42 s (bands at 3,172 k-points) on 16 vCPUs, summing to 1.7 min.", "BoltzTraP2, band interpolation and Boltzmann transport, 3 runs (6 atoms, 5 bands): from 6 s (180 irreducible k-points) to 10 s (1,132 irreducible k-points) on 4 vCPUs (Intel Xeon), summing to 22 s.", "BoltzTraP2, band interpolation and Boltzmann transport (6 atoms, 5 bands, 3,172 irreducible k-points): 24 s on 32 vCPUs (AMD EPYC).", "Together these used 42 vCPU-minutes."]}}